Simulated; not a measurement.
{"series": "Ti(CH3CH(CH2)CH3)I3* (CH3CH(CH2)CH3 is isobutyl, C4H9), on the clean faces of conductors", "what_changes": "the face", "about": "These values are gathered from the members' own records, and the series may have further members that aren't given here. A pair of members is compared in the methods that have both. The methods disagree on it if two put it in opposite orders, each by more than any stated margin, and it's otherwise too close to tell if one is within that margin. Signs are counted likewise. A percentage is null where the mean size is within the margin. Agreement between methods doesn't show that they're right.", "quantities": [{"quantity": "the energy of Ti(solid) + 4 CH4(g) + 3 HI(g) → Ti(CH3CH(CH2)CH3)I3* + 5 H2(g), in eV", "methods_and_checks": ["Plane-wave PAW DFT. rev-vdW-DF2 made the structures and vibrations, from starts that learned potentials proposed, and r²SCAN+rVV10, optB88-vdW and RPBE are single points on those structures. optB88-vdW is close kin to rev-vdW-DF2, so their agreement shows little, and RPBE has no dispersion, so it binds large fragments too weakly. A star marks what is adsorbed. Each fragment is alone in its cell on a clean face, where a film that grows is crowded and rough. Energies are electronic, with no zero-point energy unless they say so. Against 9 binding energies of H, O and small molecules on Ru, Rh and Ir, derived from measurements, the mean absolute error was 0.33 eV (29% of the mean size) in rev-vdW-DF2, 0.49 (43%) in r²SCAN+rVV10, 0.33 (29%) in optB88-vdW and 0.29 (25%) in RPBE. In rev-vdW-DF2, all of them were too strong. RPBE's error is mostly that of NH₃ and two alkanes, which it binds too weakly or not at all. In rev-vdW-DF2, 7 differences between them of over 0.2 eV (0.61 on average) were 25% off, and 100% had the right sign. So rev-vdW-DF2 missed our pass mark (0.2 eV and 25%, with differences under 50% off and 85% right in sign). Trends between faces are barely tested. No measured case had a halogen, a precursor or a large ligand, or was on Mo or a compound. In all 26 whole reactions that were checked against tabulated enthalpies (of metal halides, carbonyls and RuO₄), all four methods put the way from the gaseous precursor to the film too far uphill, by a mean 1.6 to 1.9 eV a molecule (47% to 57% of the mean size). Their spread doesn't show this error, and how it's shared among the steps is unknown."], "members": [{"member": "Al₃Ti(110)", "note": "It has a moment in r²SCAN+rVV10 that differs from rev-vdW-DF2's by over 2 μB, so that energy may include the slab's own magnetism.", "rev-vdW-DF2": -3.11, "r²SCAN+rVV10": -3.25, "optB88-vdW": -3.36, "RPBE": -0.67}, {"member": "γ-TiAl(110)", "rev-vdW-DF2": -3.17, "r²SCAN+rVV10": -3.22, "optB88-vdW": -3.42, "RPBE": -0.79}], "agreement": {"margin": 0.05, "all methods but RPBE": {"on_each_member's_sign": {"agree": 2, "disagree": 0}, "on_each_pair's_order": {"agree": 0, "disagree": 0, "too_close_to_tell": 1}}, "all methods": {"on_each_member's_sign": {"agree": 2, "disagree": 0}, "on_each_pair's_order": {"agree": 0, "disagree": 0, "too_close_to_tell": 1}}, "r²SCAN+rVV10 against rev-vdW-DF2": {"on_each_member's_sign": {"agree": 2, "disagree": 0}, "on_each_pair's_order": {"agree": 0, "disagree": 0, "too_close_to_tell": 1}, "mean_difference": -0.095, "mean_absolute_difference_as_percent_of_the_mean_size": 3.0, "mean_absolute_difference_in_changes_between_members_as_percent_of_their_mean_size": 150.0}, "optB88-vdW against rev-vdW-DF2": {"on_each_member's_sign": {"agree": 2, "disagree": 0}, "on_each_pair's_order": {"agree": 1, "disagree": 0}, "mean_difference": -0.25, "mean_absolute_difference_as_percent_of_the_mean_size": 8.0, "mean_absolute_difference_in_changes_between_members_as_percent_of_their_mean_size": 0.0}, "RPBE against rev-vdW-DF2": {"on_each_member's_sign": {"agree": 2, "disagree": 0}, "on_each_pair's_order": {"agree": 1, "disagree": 0}, "mean_difference": 2.41, "mean_absolute_difference_as_percent_of_the_mean_size": 76.8, "mean_absolute_difference_in_changes_between_members_as_percent_of_their_mean_size": 100.0}}}]}